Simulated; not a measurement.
{"formula": "MnCo3N", "space_group": "Pm-3m", "property": "orbital make-up of the electronic states", "method": {"name": "r²SCAN, with Löwdin's projections of the states", "program": "our DFT code", "known_error": "In our tests on 61 crystals, our DFT code and VASP agreed within 0.05 eV on a centre and 1 point on a share nine times in ten, but another choice of orbitals often changes a share by 10 to 60% of itself, and typically moves a centre by 0.1 eV, or by 0.3 for an early metal's d and 0.7 for a metal's p."}, "notes": ["Our DFT code projects the states on free atoms' orbitals, made orthogonal by Löwdin's method, and our own script averages over energy, so counts and shares are approximate.", "A shell's centre is the mean energy of the middle 80% of its filled states, over all its element's atoms, and its marks are the means around their 10% and 90% points. Its count includes its share of the bonds, so a formally empty shell has one too.", "What a shell has below the lowest energy that is counted, as in the 2s bands of N, O and F, is left out, so its count can be short.", "Energies are from the Fermi level, and states are counted down to −12 eV. A shell may have gaps between its marks, so its centre is a mean and needn't be a level. Weight in a distant band can pull a mark far out, and the centre too.", "Densities of states are of both spins, and are converged to about 5%, except beside narrow peaks and in dips. Those at the Fermi level are averaged over about 0.1 eV, so beside a steep edge they take in its tail.", "The rest of the states lies in shells that aren't named, such as most elements' outer s, or in no orbital, as between the atoms. Most metals' empty p shells aren't projected on, so their neighbours' counts and shares take in part of that weight.", "The remaining notes are on the crystal's structure and ground state.", "r²SCAN can give a metal moments that are too large, or that the real one lacks, and can choose the wrong order.", "r²SCAN puts the magnetic metals Cr, Fe and Co too low in energy beside many of their compounds, so this crystal's energy above the hull may be too high."], "values": {"filled_shells": {"Mn 3d": {"electrons_per_atom": 5.6, "centre_eV": -2.59, "lower_mark_eV": -4.3, "upper_mark_eV": -1.1}, "Co 3d": {"electrons_per_atom": 7.7, "centre_eV": -2.36, "lower_mark_eV": -5.1, "upper_mark_eV": -0.7}, "N 2p": {"electrons_per_atom": 4.3, "centre_eV": -7.04, "lower_mark_eV": -8.5, "upper_mark_eV": -3.2}}, "states_at_the_fermi_level_per_eV_per_atom": 0.22, "mean_states_per_eV_per_atom_in_ranges_from_the_fermi_level": {"−1.5 to 0 eV": 1.18, "−0.3 to 0 eV": 0.21, "0 to 0.3 eV": 0.23, "0 to 1.5 eV": 0.48}, "shares_at_the_fermi_level_percent": {"Co 3d": 81, "N 2p": 9, "Mn 3d": 5, "the rest": 5}, "states_at_the_fermi_level_per_eV_per_atom_of_its_element": {"Mn 3d": 0.05, "Co 3d": 0.29, "N 2p": 0.1}}, "structure": {"cell": {"a": 3.746}, "sites": [["Mn", "1a", 0, 0, 0], ["Co", "3c", 0, 0.5, 0.5], ["N", "1b", 0.5, 0.5, 0.5]], "relaxed_in": "r²SCAN", "starting_structure": "a calculated one from the Alexandria database"}, "ground_state": {"method": "r²SCAN", "program": "our DFT code", "energy_above_hull_meV_per_atom": 86, "magnetic_order": "ferromagnetic"}, "notes_on_the_results": {"notes": ["Within 1.5 eV of the Fermi level the density of states, per eV and atom and averaged over about 0.1 eV, is highest (2.04) at −0.60 eV. Within 1.5 eV of the Fermi level it is lowest (0.21) at −0.10 eV."]}, "run_times": {"this_property": ["Our DFT code, r²SCAN single point with density of states (5 atoms, 10×10×10 k-mesh, 18×18×18 k-mesh for the density of states, spin-polarised): 31 s on 4 vCPUs (AMD EPYC)."]}}